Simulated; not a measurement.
{"material": "amorphous SiO₂/largely crystalline HfO₂ with an oxide layer of 75% B and 25% In", "family": "dipole layers between amorphous silica and largely crystalline hafnia", "design": {"dopant": "B", "codopant": "In", "share": 25}, "added_cations_1e14_per_cm2": {"B": 5.44, "In": 1.81}, "method": "Learned potentials made this structure. NEP89 quenched the two films, and PET-MAD relaxed them, and then, with every mass set to 25 u, melted the middle of the stack at 5000 K, held it at 3200 K for 4.5 ps, cooled it to 1400 K in 9 ps and then to 100 K, and relaxed it. r²SCAN at 500 eV (PAW, Γ point, dipole correction) then relaxed it for up to 12 steps, towards 0.12 eV/Å. Atoms tagged 0 stayed where the potentials put them, and those tagged 2 moved as one body. The undoped stacks' and crystalline oxides' values were calculated beforehand in the DFT code, with the same PAW files. A threshold shift is the vacuum step of a blank, which is the same stack with a layer of HfO₂, less this stack's.", "check_against_measurements": "This method missed its check: for six elements, differences between mean shifts were 0.32 V off, where 0.25 was allowed and predicting no change gives 0.44. That supports a large change's direction, and not its size. The other quantities are unchecked. No measured shift was compared for B. No measured shift was compared for In.", "limits": "There is no silicon channel, gate metal or fixed charge, and the layer was put at the interface by hand. The potentials have no explicit long-range electrostatics. PET-MAD's energies favour large dipoles more than r²SCAN's do, so it probably exaggerates differences between layers. The slab's free faces can set its gap. The melt's height is fixed by an assumed volume for each oxide, which the added thickness mostly repeats.", "note": "This is one small glass. Its step scatters from glass to glass by 0.6 to 1.2 V, depending on the layer, so only the mean of many is a prediction. A state's shares are as the DFT code divides it among the atoms, and another division would give other shares.", "zero_of_the_shifts": "The blank only adds HfO₂ to HfO₂, which should shift nothing, yet its vacuum step lies 0.26 ± 0.05 V from that of the stack with no layer, for an unknown cause. So the zero of these shifts is unsure by about that much, and those from the blank were mostly more negative than the measured ones. This layer's mean shift is negative from the blank and positive from the stack with no layer, so the calculation doesn't show which way it moves a threshold.", "threshold_shift_of_all_cells_V": {"mean": -0.153, "standard_error": 0.076, "cells": 126, "mean_from_the_stack_with_no_layer": 0.111}, "r2SCAN": {"vacuum_step_hafnia_less_silica_eV": -1.055, "slab_gap_eV": 2.999, "highest_filled_state_shares": {"O": 0.96, "Si": 0.0, "Hf": 0.04, "B": 0.0, "In": 0.0}, "lowest_empty_state_shares": {"O": 0.52, "Si": 0.0, "Hf": 0.1, "B": 0.02, "In": 0.37}, "threshold_shift_V": -0.872, "largest_force_left_eV_per_angstrom": 0.416, "dopants": {"B": {"effective_coordination_number": 2.99, "oxygen_bond_angstrom": 1.369, "share_of_its_oxygens_on_Si": 0.33, "share_of_its_oxygens_on_Hf": 0.4}, "In": {"effective_coordination_number": 4.08, "oxygen_bond_angstrom": 2.116, "share_of_its_oxygens_on_Si": 0.0, "share_of_its_oxygens_on_Hf": 0.71}}, "Si_O_Si_bridges": 45, "oxygens_on_one_Si": 6, "O_O_bonds": 0}, "structure_from_the_learned_potentials": {"cell_angstrom": [10.5, 10.5, 29.0], "elements": "O O O O Si O O Si Si Si O O Si O O O O Si Si O O O O O Si Si O Si O O O O O Si Si Si O Si Si Si Si O O O O O O Si O O O O O O O O O O Si Si Si O O Si O O Si O O O Si O O O O O Hf O O Hf O O O O Hf O O O O O O O Hf O Hf O Hf O O Hf O O Hf Hf Hf Hf O Hf Hf O O Hf O O Hf O O O O O O Hf Hf O Hf O O O O O Hf Hf Hf O O Hf O Hf O O Hf O O O O O B O O B O O In O O O B B B O B In O O", "tags": "10110100000110001001000101100101011111111000110110010101111011101001000121111222212212211111221112221112111221121212212121112112121222221221122211111111111111111111", "positions_angstrom": [[2.43, 6.535, 10.455], [8.428, 9.501, 7.526], [1.436, 2.668, 9.504], [1.285, 3.488, 12.092], [6.46, 1.243, 6.05], [8.514, 7.938, 12.028], [7.334, 5.438, 5.767], [0.918, 10.482, 6.564], [5.293, 10.36, 8.294], [8.407, 6.592, 6.225], [3.147, 2.494, 6.133], [1.406, 5.942, 12.783], [7.089, 8.283, 11.353], [2.041, 4.934, 6.103], [6.105, 4.55, 8.017], [6.341, 0.931, 7.642], [4.989, 0.053, 9.896], [0.314, 2.493, 8.377], [7.405, 8.448, 8.222], [1.721, 9.729, 10.44], [0.814, 1.424, 7.286], [8.409, 8.034, 5.395], [5.873, 8.886, 7.833], [5.088, 4.896, 10.436], [0.693, 5.272, 6.971], [7.14, 1.634, 12.134], [5.532, 1.636, 11.917], [3.574, 0.929, 6.178], [9.287, 2.164, 8.77], [4.957, 2.576, 9.535], [3.861, 0.274, 7.654], [2.778, 8.199, 12.388], [2.281, 0.068, 5.666], [0.557, 9.296, 9.343], [2.704, 6.606, 12.062], [0.412, 4.868, 12.064], [6.661, 5.257, 12.76], [0.967, 6.436, 9.741], [9.327, 1.146, 10.117], [7.998, 4.412, 13.177], [1.664, 9.324, 12.023], [7.872, 6.982, 7.717], [10.147, 10.115, 5.615], [5.003, 0.852, 5.38], [6.319, 9.187, 12.515], [0.128, 7.808, 9.755], [0.218, 3.897, 7.636], [4.55, 1.47, 10.624], [3.009, 1.637, 11.184], [9.927, 5.966, 6.2], [1.153, 6.205, 8.198], [6.054, 7.095, 11.105], [7.592, 0.254, 5.389], [0.218, 8.689, 12.292], [3.555, 4.084, 8.143], [7.902, 1.0, 10.849], [4.078, 5.905, 12.507], [9.464, 4.953, 12.734], [1.488, 2.254, 11.06], [6.264, 4.364, 6.385], [5.499, 5.742, 11.744], [9.772, 10.209, 9.592], [0.159, 5.27, 10.506], [4.898, 4.13, 9.057], [0.029, 1.485, 11.207], [6.743, 2.852, 5.935], [3.355, 4.049, 6.518], [1.968, 0.003, 13.091], [0.94, 9.397, 7.768], [4.732, 4.597, 5.829], [8.635, 9.6, 5.917], [7.435, 8.736, 9.836], [4.537, 9.616, 21.805], [1.402, 6.746, 18.488], [5.582, 0.805, 18.121], [9.04, 6.364, 17.928], [9.247, 8.422, 15.76], [7.306, 0.87, 23.564], [2.008, 9.614, 21.599], [0.766, 2.616, 23.187], [7.305, 7.872, 23.576], [5.98, 9.971, 14.785], [7.305, 4.365, 23.571], [4.862, 4.37, 23.613], [1.933, 3.74, 17.85], [4.862, 7.864, 23.616], [4.541, 2.618, 21.8], [9.339, 7.85, 20.06], [3.025, 5.402, 17.12], [0.719, 8.6, 16.41], [8.885, 4.472, 19.982], [3.412, 7.906, 19.93], [6.01, 2.617, 23.193], [9.784, 9.616, 21.808], [9.027, 4.906, 16.406], [6.165, 3.369, 18.636], [9.796, 2.784, 19.378], [4.864, 0.869, 23.616], [7.257, 6.125, 21.616], [6.009, 9.616, 23.197], [3.485, 4.27, 19.576], [3.402, 0.805, 19.983], [0.871, 0.117, 17.078], [0.76, 6.117, 23.189], [4.439, 2.335, 19.171], [8.981, 9.621, 19.188], [3.42, 2.462, 17.58], [3.422, 7.867, 22.084], [6.005, 6.118, 23.197], [5.675, 5.726, 18.892], [3.301, 9.614, 14.893], [8.67, 7.868, 22.098], [9.269, 10.133, 17.131], [7.255, 9.618, 21.612], [6.776, 7.212, 17.714], [4.539, 6.119, 21.797], [10.118, 4.37, 23.618], [2.792, 10.015, 17.628], [2.059, 7.87, 23.563], [8.805, 1.02, 19.842], [9.786, 6.12, 21.804], [3.674, 6.234, 18.808], [2.441, 9.595, 19.552], [6.556, 1.607, 15.552], [3.425, 4.368, 22.081], [0.583, 4.598, 16.574], [8.861, 3.073, 17.571], [2.012, 2.619, 21.599], [7.285, 8.88, 18.56], [2.059, 4.364, 23.556], [1.395, 6.645, 16.365], [3.427, 0.867, 22.082], [8.673, 4.369, 22.096], [10.119, 0.868, 23.616], [9.788, 2.62, 21.804], [0.764, 9.614, 23.188], [0.565, 9.813, 19.032], [8.676, 0.868, 22.093], [2.059, 0.865, 23.552], [7.794, 3.078, 12.3], [10.201, 6.093, 19.545], [2.009, 6.123, 21.603], [10.116, 7.865, 23.62], [7.261, 2.623, 21.61], [0.747, 1.961, 18.05], [4.872, 8.045, 14.087], [6.701, 0.687, 14.611], [10.005, 6.553, 15.449], [7.432, 7.687, 15.959], [6.301, 4.668, 18.245], [1.574, 0.704, 15.308], [0.772, 4.211, 19.411], [7.2, 1.894, 17.416], [7.447, 0.834, 13.494], [7.006, 5.052, 17.155], [9.167, 9.145, 13.982], [2.254, 10.454, 14.433], [9.453, 8.607, 12.768], [3.601, 8.232, 14.604], [8.134, 4.267, 14.768], [5.744, 9.035, 13.737], [4.733, 9.842, 16.845], [4.841, 7.813, 17.495], [2.806, 7.263, 15.059]]}, "structure_after_r2SCAN": {"cell_angstrom": [10.5, 10.5, 29.0], "elements": "O O O O Si O O Si Si Si O O Si O O O O Si Si O O O O O Si Si O Si O O O O O Si Si Si O Si Si Si Si O O O O O O Si O O O O O O O O O O Si Si Si O O Si O O Si O O O Si O O O O O Hf O O Hf O O O O Hf O O O O O O O Hf O Hf O Hf O O Hf O O Hf Hf Hf Hf O Hf Hf O O Hf O O Hf O O O O O O Hf Hf O Hf O O O O O Hf Hf Hf O O Hf O Hf O O Hf O O O O O B O O B O O In O O O B B B O B In O O", "tags": "10110100000110001001000101100101011111111000110110010101111011101001000121111222212212211111221112221112111221121212212121112112121222221221122211111111111111111111", "positions_angstrom": [[2.386, 6.581, 10.449], [8.428, 9.501, 7.526], [1.44, 2.669, 9.501], [1.291, 3.514, 12.079], [6.46, 1.243, 6.05], [8.436, 7.941, 12.066], [7.334, 5.438, 5.767], [0.918, 10.482, 6.564], [5.293, 10.36, 8.294], [8.407, 6.592, 6.225], [3.147, 2.494, 6.133], [1.389, 5.969, 12.776], [7.056, 8.349, 11.329], [2.041, 4.934, 6.103], [6.105, 4.55, 8.017], [6.341, 0.931, 7.642], [5.002, 0.071, 9.897], [0.314, 2.493, 8.377], [7.405, 8.448, 8.222], [1.676, 9.742, 10.395], [0.814, 1.424, 7.286], [8.409, 8.034, 5.395], [5.873, 8.886, 7.833], [5.07, 4.965, 10.403], [0.693, 5.272, 6.971], [7.133, 1.727, 12.21], [5.534, 1.635, 11.954], [3.574, 0.929, 6.178], [9.287, 2.164, 8.77], [4.987, 2.598, 9.575], [3.861, 0.274, 7.654], [2.708, 8.254, 12.356], [2.281, 0.068, 5.666], [0.503, 9.304, 9.322], [2.666, 6.66, 12.055], [0.407, 4.888, 12.058], [6.647, 5.387, 12.708], [0.929, 6.457, 9.732], [9.318, 1.17, 10.146], [7.961, 4.52, 13.142], [1.583, 9.351, 11.975], [7.872, 6.982, 7.717], [10.147, 10.115, 5.615], [5.003, 0.852, 5.38], [6.353, 9.391, 12.4], [0.061, 7.812, 9.711], [0.218, 3.897, 7.636], [4.568, 1.477, 10.643], [3.024, 1.651, 11.182], [9.927, 5.966, 6.2], [1.153, 6.205, 8.198], [5.95, 7.222, 11.099], [7.592, 0.254, 5.389], [0.165, 8.644, 12.217], [3.555, 4.084, 8.143], [7.944, 1.02, 10.985], [4.042, 5.956, 12.484], [9.466, 4.975, 12.74], [1.499, 2.265, 11.061], [6.264, 4.364, 6.385], [5.458, 5.833, 11.708], [9.733, 10.23, 9.602], [0.14, 5.281, 10.499], [4.898, 4.13, 9.057], [0.035, 1.512, 11.205], [6.743, 2.852, 5.935], [3.355, 4.049, 6.518], [1.786, 0.087, 12.99], [0.94, 9.397, 7.768], [4.732, 4.597, 5.829], [8.635, 9.6, 5.917], [7.461, 8.751, 9.82], [4.58, 9.923, 21.72], [1.497, 7.154, 18.487], [5.733, 1.218, 18.527], [9.384, 6.629, 17.757], [9.313, 8.67, 15.65], [7.349, 1.177, 23.48], [2.051, 9.922, 21.514], [0.809, 2.924, 23.102], [7.349, 8.179, 23.492], [5.816, 10.18, 14.574], [7.349, 4.672, 23.486], [4.906, 4.678, 23.529], [1.937, 3.903, 17.556], [4.905, 8.172, 23.531], [4.584, 2.926, 21.715], [9.365, 8.136, 19.96], [3.007, 5.66, 17.196], [0.806, 8.848, 16.307], [9.031, 4.77, 19.912], [3.541, 8.241, 19.864], [6.054, 2.924, 23.109], [9.827, 9.923, 21.723], [9.076, 5.203, 16.278], [6.154, 3.845, 18.552], [9.936, 3.105, 19.314], [4.907, 1.176, 23.531], [7.3, 6.432, 21.531], [6.052, 9.923, 23.112], [3.567, 4.572, 19.772], [3.403, 1.144, 19.923], [0.946, 0.344, 16.951], [0.804, 6.424, 23.105], [4.508, 2.717, 19.268], [9.065, 9.907, 19.077], [3.593, 2.8, 17.583], [3.466, 8.174, 22.0], [6.048, 6.425, 23.112], [5.538, 6.186, 18.673], [3.196, 9.768, 14.741], [8.713, 8.176, 22.013], [9.366, 10.36, 17.036], [7.299, 9.925, 21.527], [6.6, 7.676, 17.505], [4.583, 6.426, 21.712], [10.161, 4.678, 23.533], [2.88, 10.434, 17.546], [2.102, 8.177, 23.478], [8.85, 1.345, 19.678], [9.829, 6.427, 21.719], [3.492, 6.407, 18.988], [2.529, 9.905, 19.453], [6.432, 1.315, 15.961], [3.469, 4.675, 21.997], [0.647, 4.81, 16.304], [8.931, 3.421, 17.532], [2.056, 2.926, 21.514], [7.354, 9.2, 18.438], [2.102, 4.671, 23.471], [1.426, 6.898, 16.313], [3.471, 1.174, 21.997], [8.717, 4.676, 22.012], [10.162, 1.175, 23.532], [9.832, 2.928, 21.719], [0.807, 9.922, 23.104], [0.647, 10.084, 18.949], [8.719, 1.175, 22.009], [2.102, 1.172, 23.468], [7.731, 3.206, 12.231], [10.297, 6.417, 19.464], [2.053, 6.43, 21.518], [10.16, 8.172, 23.536], [7.304, 2.93, 21.525], [0.779, 2.199, 17.905], [4.814, 8.229, 13.903], [6.613, 0.786, 14.705], [10.054, 6.82, 15.279], [7.508, 7.968, 15.818], [6.283, 5.131, 18.14], [1.58, 0.95, 15.17], [0.907, 4.533, 19.144], [7.304, 2.205, 17.66], [7.423, 1.262, 13.741], [7.115, 5.534, 17.147], [9.169, 9.359, 13.851], [2.185, 10.601, 14.309], [9.407, 8.665, 12.71], [3.587, 8.429, 14.528], [8.055, 4.419, 14.742], [5.67, 9.231, 13.574], [4.902, 10.507, 16.946], [4.868, 8.471, 17.168], [2.84, 7.412, 15.011]]}, "run_times": ["melt and quench of 2 cells with the learned potential PET-MAD, 64 runs (164 atoms): 2,029 to 5,369 s each on 4 vCPUs (AMD EPYC, Intel Xeon).", "r²SCAN relaxation, 127 runs (164 atoms): 110 to 740 s each on 16 vCPUs (AMD EPYC, Intel Xeon).", "HSE06 single point, 4 runs (164 atoms): 589 to 679 s each on 16 vCPUs (AMD EPYC)."]}